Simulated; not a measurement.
{"formula": "Mg4Pd2InGa", "space_group": "P-6m2", "property": "electric field gradients and quadrupole couplings", "method": {"name": "r²SCAN", "program": "our DFT code", "known_error": "In our tests on 74 crystals, 83 quadrupole couplings of various elements lay typically 10% from the measured ones, and within 25% four times in five, though small ones can be far off."}, "notes": ["The gradients are for atoms at rest. Vzz is the tensor's principal value of largest size. A coupling is the size of eQVzz/h, for the isotope's tabulated quadrupole moment Q (Stone, IAEA, INDC(NDS)-0833, 2021). A site's number counts its element's sites in the structure's order.", "Spin–orbit coupling is left out, which can move the gradients at and beside In. In our tests it moved some heavy elements' by next to nothing, and Bi's in Bi₂Se₃ by over half."], "caution": "Some of these results are doubtful; see the notes after them.", "values": {"sites": {"Mg1": {"Vzz_1e21_V_per_m2": -0.54, "asymmetry": 0.0, "isotope": "25Mg", "quadrupole_coupling_size_MHz": 2.58, "highest_NQR_line_MHz": 0.775}, "Mg2": {"Vzz_1e21_V_per_m2": -0.71, "asymmetry": 0.0, "isotope": "25Mg", "quadrupole_coupling_size_MHz": 3.41, "highest_NQR_line_MHz": 1.02}, "Pd1": {"Vzz_1e21_V_per_m2": 0.89, "asymmetry": 0.0, "isotope": "105Pd", "quadrupole_coupling_size_MHz": 14.3, "highest_NQR_line_MHz": 4.28}, "Pd2": {"Vzz_1e21_V_per_m2": null}, "In": {"Vzz_1e21_V_per_m2": 24.5, "asymmetry": 0.0, "isotope": "115In", "quadrupole_coupling_size_MHz": 457, "highest_NQR_line_MHz": 76.2}, "Ga": {"Vzz_1e21_V_per_m2": 12.9, "asymmetry": 0.0, "Vzz_axis": "along c", "isotope": "69Ga", "quadrupole_coupling_size_MHz": 53.3, "highest_NQR_line_MHz": 26.7}}}, "structure": {"cell": {"a": 4.523, "c": 8.548}, "sites": [["Mg", "2g", 0, 0, 0.3333], ["Mg", "2h", "1/3", "2/3", 0.1722], ["Pd", "1a", 0, 0, 0], ["Pd", "1d", "1/3", "2/3", 0.5], ["In", "1e", "2/3", "1/3", 0], ["Ga", "1f", "2/3", "1/3", 0.5]], "relaxed_in": "r²SCAN", "starting_structure": "a calculated one from the Open Quantum Materials Database"}, "ground_state": {"method": "r²SCAN", "program": "our DFT code", "energy_above_hull_meV_per_atom": 26, "magnetic_order": "none"}, "notes_on_the_results": {"notes": ["In 10²¹ V/m², Vzz comes out as +0.2 (asymmetry 0.00) at Pd2. That isn't given as a value, since it changes much with the k-points.", "By Löwdin's projections, Ga's p orbital along the axis of Vzz holds 0.83 electrons, and the two across it 1.10 each on average. These counts move charge from anions to cations, so they compare only between sites with like neighbours, and to about 0.03 electron. In our tests such counts followed large changes of a gradient, but not always those of about 10%.", "The gradient at Pd1 is what is left of large parts that cancel. In our repeats of gradients over 0.3 × 10²¹ V/m² that passed our other checks, our DFT code's and VASP's sizes differed by over a quarter at 3 of 36 sites of Pd and 12 of 55 of Pt.", "At Mg1, Mg2, Pd1 and In, a coarser mesh of k-points may change the gradient by up to a quarter, or by 0.04 × 10²¹ V/m² where it is small."]}, "run_times": {"this_property": ["Our DFT code, r²SCAN single point with electric field gradients (8 atoms, 3,240 k-points): 13 s on 16 vCPUs (AMD EPYC).", "Our DFT code, r²SCAN single point with electric field gradients (8 atoms, 1,568 k-points): 34 s on 4 vCPUs (AMD EPYC).", "Our DFT code, r²SCAN single point (8 atoms, 726 k-points): 21 s on 4 vCPUs (AMD EPYC).", "Together these used 7.1 vCPU-minutes."]}}